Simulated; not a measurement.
{"formula": "Ba2MnSi2O7", "space_group": "P4_2/mnm", "property": "relaxed structure and formation energy", "method": {"name": "r²SCAN+U (U = 1.7 eV on Mn)", "program": "dft", "known_error": "On oxides and halides with a U in our tests, it missed measured formation enthalpies by 0.03 eV per atom and volumes by 1% on average. Its competing phases and elements may have used any of our builds. Put on one zero, their energies agreed within 0.13 meV per atom in nine of ten, but about one magnetic run in fifty ended in another state."}, "notes": ["A learned potential took the relaxation's first steps, and DFT finished it. No distortion of lower symmetry was looked for, except any that an order of spins or orbitals brings, so the crystal may be unstable against one.", "The hull is built from a list of measured and predicted phases of these elements, in the same method. Most of those were relaxed by a learned potential and then loosely by DFT, which in a few left the potential's cell as it was.", "The energies of the metals with a U, and of O₂, F₂ and Cl₂, each have a shift that is fitted to measured formation enthalpies.", "A label such as Ba1 counts that element's sites, in the structure's order.", "The formation energy is relative to bcc Ba, Mn's fitted energy, diamond Si and O₂'s fitted energy.", "In our tests on oxides of divalent Mn or Ni, the gap in r²SCAN with a U was mostly too narrow, by up to 1.8 eV.", "r²SCAN+U can choose the wrong magnetic order, or give one to a crystal that really has none."], "structure": {"cell": {"a": 8.28, "c": 10.96}, "sites": [["Ba", "4f", 0.156, 0.156, 0], ["Ba", "4g", 0.3186, 0.6814, 0], ["Mn", "4d", 0, 0.5, 0.25], ["Si", "8j", 0.3652, 0.3652, 0.2162], ["O", "4e", 0, 0, 0.3342], ["O", "8j", 0.3641, 0.3641, 0.3626], ["O", "16k", 0.0779, 0.6968, 0.3482]], "relaxed_in": "r²SCAN+U (U = 1.7 eV on Mn)", "before_relaxation": {"source": "a calculated one from the Open Quantum Materials Database", "space_group": "P4_2/mnm", "cell": {"a": 8.291, "c": 10.966}, "sites": [["Ba", "4f", 0.156, 0.156, 0], ["Ba", "4g", 0.3194, 0.6806, 0], ["Mn", "4d", 0, 0.5, 0.25], ["Si", "8j", 0.3647, 0.3647, 0.2161], ["O", "4e", 0, 0, 0.3348], ["O", "8j", 0.364, 0.364, 0.3634], ["O", "16k", 0.0777, 0.6959, 0.3497]]}}, "values": {"formation_energy_eV_per_atom": -3.126, "energy_above_hull_meV_per_atom": 7, "band_gap_eV": 3.6, "gap_is_direct": true, "least_direct_gap_eV": 3.6, "density_g_per_cm3": 4.4, "volume_Å3_per_atom": 15.66, "magnetic_order": "antiferromagnetic", "kind_of_order_is_decided_in_this_method": true, "net_moment_μB_per_formula_unit": 0.0, "dimensions_of_bonding": 3, "is_polar": false, "nearest_neighbours_Å": {"Si–O": 1.6, "Mn–O": 2.06, "Ba–O": 2.62}, "neighbours": {"Ba1 and Ba2": "8 O at 2.62 to 2.90 Å [distorted BaO₈ cube]", "Mn": "4 O at 2.06 Å [MnO₄ tetrahedron, angles 106 to 117°]", "Si": "4 O (1 at 1.60, 2 at 1.63 and 1 at 1.67 Å) [SiO₄ tetrahedron, angles 104 to 115°]", "O1": "2 Si at 1.67 Å (141° apart) and 2 Ba at 2.80 Å", "O2": "1 Si at 1.60 Å and 3 Ba (1 at 2.62 and 2 at 2.85 Å)", "O3": "1 Si at 1.63 Å, 1 Mn at 2.06 Å (Si–O–Mn 123°) and 2 Ba at 2.78 and 2.90 Å"}, "shortest_distances_of_other_pairs_Å": {"Si–Si": 3.16, "Mn–Si": 3.24, "Ba–Si": 3.41, "Ba–Ba": 3.65}, "lowest_mixture_of_other_formulas": [{"formula": "BaMn2Si2O7", "space_group": "C2/c", "share_of_atoms": 0.5, "formation_energy_eV_per_atom": -2.874, "structure_is_from": "the Materials Project"}, {"formula": "Ba2SiO4", "space_group": "Pnma", "share_of_atoms": 0.292, "formation_energy_eV_per_atom": -3.348, "structure_is_from": "the Materials Project"}, {"formula": "BaSiO3", "space_group": "C2/c", "share_of_atoms": 0.208, "formation_energy_eV_per_atom": -3.331, "structure_is_from": "the Materials Project"}], "energy_above_that_mixture_meV_per_atom": -19}, "notes_on_the_results": {"notes": ["Through its 8 O, Ba1 shares a face with 1 Ba, edges with 4 Ba and 2 Si, and corners with 4 Mn and 4 Si. Through its 8 O, Ba2 shares edges with 5 Ba and 4 Si, and corners with 4 Mn and 2 Si. Through its 4 O, Mn shares corners with 8 Ba and 4 Si. Through its 4 O, Si shares edges with 3 Ba, and corners with 3 Ba, 2 Mn and 1 Si (Si–O–Si 141°).", "The crystal lies 7 meV per atom above another structure of this formula, one from OQMD in space group P-42_1m. That structure has a formation energy of −3.133 eV per atom and 15.7 Å³ per atom, and is listed with 24 atoms in its primitive cell. On its own mesh of k-points, that structure's gap is 3.5 eV in r²SCAN+U (a full calculation may find another magnetic order, and a gap that differs by about 1 eV).", "Occupations of the d shells' natural orbitals, out of 1 for each spin, with U = 1.7 eV on Mn: Mn, majority 1.00 × 2, 0.99 × 3 and minority 0.08, 0.06 × 2, 0.04, 0.03.", "The band gap is direct, at Γ. The valence bands are as high at A, to within 0.01 eV."]}, "run_times": {"relaxation_and_ground_state": ["The learned potential PET-OMat, first guess at the structure, which DFT may not use (48 atoms): 12 s on 4 vCPUs (AMD EPYC).", "r²SCAN+U single point, 10 runs (spin-polarised): from 7 s (48 atoms, 18 k-points, light settings) to 31 s (48 atoms, 64 k-points) on 16 vCPUs, summing to 3.1 min.", "r²SCAN+U single point, 4 runs (48 atoms, 8 k-points, spin-polarised, light settings): 18 to 24 s each on 4 vCPUs (AMD EPYC), summing to 85 s.", "r²SCAN+U relaxation (48 atoms, 3×3×3 k-mesh, spin-polarised, 5 steps): 13 s on 16 vCPUs (AMD EPYC).", "r²SCAN+U single point with band energies, 2 runs (48 atoms, 64 k-points, spin-polarised): 61 s (bands at 15 k-points) and 69 s (bands at 26 k-points) on 16 vCPUs (AMD EPYC).", "Together these used 94 vCPU-minutes."]}}